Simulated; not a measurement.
{"formula": "Cr4Zr3NbF24", "space_group": "Pm", "property": "band gap", "method": {"name": "HSE06, without phonons or spin–orbit coupling", "program": "dft", "known_error": "In our tests on 44 magnetic insulators of 3d metals, HSE06 missed the measured gap, mostly an edge of absorption, by 0.7 eV on average, and was usually too wide."}, "notes": ["An atomic sphere holds only a third to three quarters of a 4d or 5d ion's spin.", "The remaining notes are on the crystal's structure and ground state.", "r²SCAN+U can choose the wrong magnetic order, or give one to a crystal that really has none."], "caution": "The crystal's structure or ground state is in some doubt; see the notes after the results.", "values": {"band_gap_eV": 2.46, "gap_type": null, "least_direct_gap_eV": null, "sizes_of_the_largest_moments_within_atomic_spheres_μB": {"Cr": 3.17, "Nb": 0.48}}, "structure": {"cell": {"a": 5.832, "b": 8.054, "c": 11.635, "beta": 90.07}, "sites": [["Cr", "1a", 0, 0, 0], ["Cr", "1a", 0.0078, 0, 0.4993], ["Cr", "1b", 0.4998, 0.5, 0.2488], ["Cr", "1b", 0.5097, 0.5, 0.7526], ["Zr", "1a", 0.4786, 0, 0.2453], ["Zr", "1a", 0.5298, 0, 0.7526], ["Zr", "1b", 0.0296, 0.5, 0.4993], ["Nb", "1b", 0.9793, 0.5, 0.0044], ["F", "1a", 0.1925, 0, 0.1423], ["F", "1a", 0.2543, 0, 0.3805], ["F", "1a", 0.2715, 0, 0.6438], ["F", "1a", 0.3316, 0, 0.8894], ["F", "1a", 0.7396, 0, 0.3531], ["F", "1a", 0.6697, 0, 0.1067], ["F", "1a", 0.7574, 0, 0.6175], ["F", "1a", 0.8137, 0, 0.856], ["F", "1b", 0.1581, 0.5, 0.1429], ["F", "1b", 0.2053, 0.5, 0.8837], ["F", "1b", 0.3016, 0.5, 0.3882], ["F", "1b", 0.2715, 0.5, 0.6278], ["F", "1b", 0.7025, 0.5, 0.1112], ["F", "1b", 0.7437, 0.5, 0.8775], ["F", "1b", 0.8162, 0.5, 0.3676], ["F", "1b", 0.7839, 0.5, 0.6149], ["F", "2c", 0.0245, 0.2487, 0.5003], ["F", "2c", 0.4812, 0.2521, 0.2466], ["F", "2c", 0.5246, 0.252, 0.7514], ["F", "2c", 0.9824, 0.2489, 0.0026]], "relaxed_in": "r²SCAN+U (U = 1 eV on Cr)", "starting_structure": "a calculated one from the Materials Project"}, "ground_state": {"method": "r²SCAN+U", "program": "dft", "energy_above_hull_meV_per_atom": 43, "band_gap_eV": 0.91, "magnetic_order": "antiferromagnetic"}, "notes_on_the_results": {"notes": ["Whether the gap is direct is left open, since the calculated cell, of 64 atoms, is nearly 4 copies of a smaller one, whose bands it folds together.", "The remaining notes are on the crystal's structure and ground state.", "The lowest calculated mixture of competing phases rests on the fitted energy of Cr, with which that metal's compounds are usually off by 0.1 eV for each of its atoms, and seldom by over 0.3. Alloys and other metal-rich compounds of Cr are left out in r²SCAN+U, and one of them might lower the mixture."]}, "run_times": {"this_property": ["HSE06 single point with band energies (64 atoms, 4 k-points, bands at 7 k-points, spin-polarised): 4.1 min on 32 vCPUs (AMD EPYC)."]}}